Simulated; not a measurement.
{"material": "La₀.₅Bi₀.₅Ga₀.₇₅In₀.₂₅O₃/LaGaO₃ on La₀.₅Bi₀.₅Ga₀.₇₅In₀.₂₅O₃(001)", "family": "junctions of perovskite oxides", "design": {"substrate": "La0.5Bi0.5Ga0.75In0.25O3", "face": "001", "first": "La0.5Bi0.5Ga0.75In0.25O3", "second": "LaGaO3"}, "junction": "La₀.₅Bi₀.₅Ga₀.₇₅In₀.₂₅O₃/LaGaO₃ on La₀.₅Bi₀.₅Ga₀.₇₅In₀.₂₅O₃(001)", "structure": "perovskite", "substrate": "La₀.₅Bi₀.₅Ga₀.₇₅In₀.₂₅O₃", "face": "(001)", "method": {"program": "dft", "version": "0.2.0 for most permittivities and relaxations of superlattices", "settings": "PAW at 520 eV. Each layer is relaxed in r²SCAN as a strained bulk crystal. Its band edges are those of a dielectric-dependent hybrid, which is PBE0 with its share of exact exchange set once to the inverse of the layer's electronic permittivity in r²SCAN. r²SCAN adds the shifts from a finer k-mesh and from spin–orbit coupling. The potentials at the atoms of an r²SCAN superlattice line up the two layers, whose middles are held while the interfaces relax, and the barriers are the mean of its two interfaces'."}, "check_against_measurements": {"summary": "The barrier for holes was compared with five measured junctions (Schafranek et al., 2011; Treske et al., 2015; Baniecki et al., 2017; Kim et al., 2019; Hoffmann et al., 2026), which are too few for a verdict. Two of the five are photoemission values that their authors think 0.3 and 0.4 eV too small, and two more junctions were left out since laboratories disagree. Its mean error was 0.58 eV in a value, more than the measured values' mean size of 0.34 eV, and 0.43 eV in a change between two junctions, which beats predicting no change (0.73 eV) only through one of the five. Two barriers calculated as 1.1 eV were measured as 0.16 and 0.30 eV, and one calculated as −0.54 eV as 0.15 eV. HSE06, which hadn't been chosen beforehand, did better on the same five, with 0.37 eV in a value and 0.16 eV in a change. The barrier for electrons did worse than predicting no change, with a mean error of 1.2 eV on six junctions, whose values were derived from valence offsets and gaps, or from tunnelling fits that their authors call underestimates (Kim et al., 2017 and 2019; Cho et al., 2021). Alloys and the gaps are unchecked.", "properties": {"barrier for holes": {"bar": "missed, with too few cases, an error in a change of 0.43 eV, against a bar of 0.35 and 0.73 for predicting no change, and an error in a value of 0.58 eV, against a bar of 0.17", "least_change_taken_as_resolved": "0.75 eV"}}, "failed": {"barrier for electrons": "an error in a change of 0.83 eV, against a bar of 0.13 and 0.27 for predicting no change"}}, "warnings": "An alloy is one small ordered cell, the interfaces are undoped, and the atoms don't vibrate. Whether a layer could be grown, or would relax its strain, separate or take another structure, is untested. Each bulk layer keeps a centre of inversion, so a ferroelectric is calculated unpolarised. The superlattice's free planes can polarise. In five junctions with a titanate, barring their moves in the plane changed the r²SCAN line-up by up to 0.05 eV. Relaxed in the DFT code's r²SCAN, eleven alloys' lattice constants lay from 0.1% below to 0.8% above the interpolated ones, so an alloy's strains can be out by that much. Two B cations in equal amounts are in rock-salt order, whose gap may be far from a random alloy's. The layers share an AO plane at one interface and a BO₂ plane at the other, and the barriers are the mean of the two. Those planes leave no charge even where the cations' valences differ, so any electron gas is left out.", "definitions": "The barrier for electrons is the second layer's conduction edge less the first's, and that for holes is the first's valence edge less the second's. Of the four methods, the last is the result, and the only one that the check against measurements speaks of. The substrate only sets the lattice in the plane. Strain is positive under tension, against a lattice that in an alloy is interpolated linearly between calculated ones.", "barriers_from_the_first_layer_into_the_second_eV": {"r²SCAN": {"electrons": 0.152, "holes": 0.411}, "HSE06": {"electrons": 0.234, "holes": 0.613}, "dielectric-dependent hybrid": {"electrons": 0.248, "holes": 0.718}, "that hybrid with spin–orbit coupling": {"electrons": 0.917, "holes": 0.71}}, "calculated_alignment": "straddling (type I)", "layers": [{"material": "La₀.₅Bi₀.₅Ga₀.₇₅In₀.₂₅O₃", "is_an_ordered_model_of_an_alloy": true, "strains_along_the_cell_vectors_in_the_plane_percent": [0.0, 0.0], "principal_strains_in_the_plane_percent": [0.0, 0.0], "strain_along_the_growth_percent": 0.71, "mean_bonds_A": {"In–O": 2.143, "Ga–O": 2.008}, "mean_B_O_B_angles_degrees": {"in the plane": 150.6, "across the plane": 151.6}, "electronic_permittivity_r2scan": 5.3, "share_of_exact_exchange": 0.189, "orbitals_of_the_edges_r2scan": {"valence": {"O 2p": 0.832, "La 5d": 0.007, "Bi 6s": 0.132, "Bi 6p": 0.008}, "conduction": {"O 2s": 0.068, "O 2p": 0.143, "In 5p": 0.007, "Ga 4p": 0.028, "La 5d": 0.061, "La 4f": 0.066, "Bi 6p": 0.625}}, "gap_eV": {"r²SCAN": 3.656, "HSE06": 4.399, "dielectric-dependent hybrid": 4.657, "that hybrid with spin–orbit coupling": 3.996}, "structure_before_relaxing_A": {"symbols": ["O", "O", "O", "O", "O", "O", "O", "O", "O", "O", "O", "O", "In", "Ga", "Ga", "Ga", "La", "Bi", "La", "Bi"], "cell": [[5.576, 0.0, 0.0], [0.0, 5.576, 0.0], [0.0, 0.0, 7.886]], "positions": [[1.2546, 1.5334, -0.197141], [4.0426, 1.2546, 0.197141], [1.5334, 4.3214, -0.197141], [4.3214, 4.0426, 0.197141], [0.278812, 0.0, 1.9715], [2.509188, 2.788, 1.9715], [1.2546, 1.5334, 4.140141], [4.0426, 1.2546, 3.745859], [1.5334, 4.3214, 4.140141], [4.3214, 4.0426, 3.745859], [-0.278812, 0.0, 5.9145], [3.066812, 2.788, 5.9145], [0.0, 0.0, 0.0], [2.788, 2.788, 0.0], [0.0, 0.0, 3.943], [2.788, 2.788, 3.943], [2.788, 0.0, 1.9715], [0.0, 2.788, 1.9715], [2.788, 0.0, 5.9145], [0.0, 2.788, 5.9145]]}, "structure_after_relaxing_A": {"symbols": ["O", "O", "O", "O", "O", "O", "O", "O", "O", "O", "O", "O", "In", "Ga", "Ga", "Ga", "La", "Bi", "La", "Bi"], "cell": [[5.576, 0.0, 0.0], [0.0, 5.576, 0.0], [-0.028121, 0.019898, 7.942205]], "positions": [[1.171307, 1.737737, 7.490897], [3.802936, 1.157412, 0.303653], [1.744943, 4.438486, 7.638553], [4.376572, 3.858161, 0.451308], [0.435149, 0.144724, 2.09649], [2.247187, 2.876658, 2.029752], [1.14506, 1.639919, 4.348353], [3.933329, 1.195508, 3.64536], [1.614549, 4.40039, 4.296845], [4.402819, 3.955978, 3.593852], [5.11273, -0.124826, 5.845715], [3.300692, 2.71924, 5.912453], [0.0, -0.0, -0.0], [2.788, 2.788, -0.0], [-0.014061, 0.009949, 3.971103], [2.773939, 2.797949, 3.971103], [2.821049, -0.217321, 2.010052], [-0.066572, 2.59408, 2.072193], [2.72683, 0.237219, 5.932153], [0.038451, 3.001818, 5.870012]]}}, {"material": "LaGaO₃", "is_an_ordered_model_of_an_alloy": false, "strains_along_the_cell_vectors_in_the_plane_percent": [1.22, 1.22], "principal_strains_in_the_plane_percent": [1.22, 1.22], "strain_along_the_growth_percent": -1.11, "mean_bonds_A": {"Ga–O": 1.991}, "mean_B_O_B_angles_degrees": {"in the plane": 160.0, "across the plane": 156.2}, "electronic_permittivity_r2scan": 4.64, "share_of_exact_exchange": 0.215, "orbitals_of_the_edges_r2scan": {"valence": {"O 2p": 0.934, "La 5p": 0.015, "La 5d": 0.037, "La 4f": 0.009}, "conduction": {"O 2s": 0.249, "O 2p": 0.093, "Ga 4s": 0.511, "La 5s": 0.013, "La 6s": 0.074, "La 5d": 0.052, "La 4f": 0.008}}, "gap_eV": {"r²SCAN": 4.219, "HSE06": 5.246, "dielectric-dependent hybrid": 5.623, "that hybrid with spin–orbit coupling": 5.623}, "structure_before_relaxing_A": {"symbols": ["O", "O", "O", "O", "O", "O", "O", "O", "O", "O", "O", "O", "Ga", "Ga", "Ga", "Ga", "La", "La", "La", "La"], "cell": [[5.576, 0.0, 0.0], [0.0, 5.576, 0.0], [0.0, 0.0, 7.733703]], "positions": [[1.2546, 1.5334, -0.193365], [4.0426, 1.2546, 0.193365], [1.5334, 4.3214, -0.193365], [4.3214, 4.0426, 0.193365], [0.278768, 0.0, 1.933426], [2.509232, 2.788, 1.933426], [1.2546, 1.5334, 4.060216], [4.0426, 1.2546, 3.673486], [1.5334, 4.3214, 4.060216], [4.3214, 4.0426, 3.673486], [-0.278768, 0.0, 5.800277], [3.066768, 2.788, 5.800277], [0.0, 0.0, 0.0], [2.788, 2.788, 0.0], [0.0, 0.0, 3.866851], [2.788, 2.788, 3.866851], [2.788, 0.0, 1.933426], [0.0, 2.788, 1.933426], [2.788, 0.0, 5.800277], [0.0, 2.788, 5.800277]]}, "structure_after_relaxing_A": {"symbols": ["O", "O", "O", "O", "O", "O", "O", "O", "O", "O", "O", "O", "Ga", "Ga", "Ga", "Ga", "La", "La", "La", "La"], "cell": [[5.576, 0.0, 0.0], [0.0, 5.576, 0.0], [0.0, 0.0, 7.703154]], "positions": [[1.262775, 1.529076, 7.410027], [4.050775, 1.258924, 0.293127], [1.525225, 4.317076, 7.410027], [4.313225, 4.046924, 0.293127], [0.400797, 0.061667, 1.925788], [2.387203, 2.849667, 1.925788], [1.262775, 1.529076, 4.144703], [4.050775, 1.258924, 3.55845], [1.525225, 4.317076, 4.144703], [4.313225, 4.046924, 3.55845], [5.175203, -0.061667, 5.777365], [3.188797, 2.726333, 5.777365], [0.0, -0.0, 0.0], [2.788, 2.788, 0.0], [0.0, 0.0, 3.851577], [2.788, 2.788, 3.851577], [2.817801, -0.129663, 1.925788], [-0.029801, 2.658337, 1.925788], [2.758199, 0.129663, 5.777365], [0.029801, 2.917663, 5.777365]]}}], "superlattice": {"thicknesses_A": {"La₀.₅Bi₀.₅Ga₀.₇₅In₀.₂₅O₃": 21.8, "LaGaO₃": 25.0}, "atoms_held": [1, 3, 6, 8, 11, 14, 17, 20, 23, 26, 29, 31, 34, 36, 39, 42, 45, 48, 51, 53, 56, 59, 63, 66, 70, 73, 76, 79, 82, 85, 89, 92, 95, 98, 102, 105, 108, 111, 115, 118], "structure_before_relaxing_A": {"symbols": ["O", "O", "O", "O", "O", "O", "O", "O", "O", "O", "O", "O", "O", "O", "O", "O", "O", "O", "O", "O", "O", "O", "O", "O", "O", "O", "O", "O", "O", "O", "O", "O", "O", "In", "In", "In", "Ga", "Ga", "Ga", "Ga", "Ga", "Ga", "Ga", "Ga", "La", "La", "La", "Bi", "Bi", "Bi", "La", "La", "Bi", "Bi", "Bi", "O", "O", "O", "O", "O", "O", "O", "O", "O", "O", "O", "O", "O", "O", "O", "O", "O", "O", "O", "O", "O", "O", "O", "O", "O", "O", "O", "O", "O", "O", "O", "O", "O", "O", "O", "O", "O", "O", "O", "Ga", "Ga", "Ga", "Ga", "Ga", "Ga", "Ga", "Ga", "Ga", "Ga", "Ga", "Ga", "Ga", "La", "La", "La", "La", "La", "La", "La", "La", "La", "La", "La", "La", "La"], "cell": [[5.576, 0.0, 0.0], [0.0, 5.576, 0.0], [-0.077333, 0.05472, 46.876314]], "positions": [[1.122095, 1.772559, 46.425006], [1.171307, 1.737737, 7.490897], [1.143186, 1.757635, 15.433102], [3.774815, 1.17731, 8.245858], [3.746694, 1.197208, 16.188063], [1.695731, 4.473308, 46.572662], [1.744943, 4.438486, 7.638553], [1.716822, 4.458384, 15.580758], [4.348451, 3.878059, 8.393513], [4.32033, 3.897957, 16.335718], [0.435149, 0.144724, 2.09649], [0.407028, 0.164622, 10.038695], [0.378907, 0.18452, 17.9809], [2.247187, 2.876658, 2.029752], [2.219066, 2.896556, 9.971957], [2.190945, 2.916454, 17.914162], [1.14506, 1.639919, 4.348353], [1.116939, 1.659817, 12.290558], [1.088818, 1.679715, 20.232763], [3.933329, 1.195508, 3.64536], [3.905208, 1.215406, 11.587565], [3.877087, 1.235304, 19.52977], [1.614549, 4.40039, 4.296845], [1.586428, 4.420288, 12.23905], [1.558307, 4.440186, 20.181255], [4.402819, 3.955978, 3.593852], [4.374698, 3.975876, 11.536057], [4.346577, 3.995774, 19.478262], [5.11273, 5.451174, 5.845715], [5.084609, 5.471072, 13.78792], [3.300692, 2.71924, 5.912453], [3.272571, 2.739138, 13.854658], [3.24445, 2.759036, 21.796863], [0.0, 0.0, -0.0], [5.547879, 0.019898, 7.942205], [5.519758, 0.039796, 15.88441], [2.759879, 2.807898, 7.942205], [2.731758, 2.827796, 15.88441], [5.561939, 0.009949, 3.971103], [5.533818, 0.029847, 11.913308], [5.505697, 0.049745, 19.855513], [2.773939, 2.797949, 3.971103], [2.745818, 2.817847, 11.913308], [2.717697, 2.837745, 19.855513], [2.821049, 5.358679, 2.010052], [2.792928, 5.378577, 9.952257], [2.764807, 5.398475, 17.894462], [5.509428, 2.59408, 2.072193], [5.481307, 2.613978, 10.014398], [5.453186, 2.633876, 17.956603], [2.72683, 0.237219, 5.932153], [2.698709, 0.257117, 13.874358], [0.038451, 3.001818, 5.870012], [0.01033, 3.021716, 13.812217], [-0.017791, 3.041614, 21.754422], [1.185442, 1.583796, 23.473726], [1.185442, 1.583796, 31.17688], [1.185442, 1.583796, 38.880034], [3.973442, 1.313643, 24.05998], [3.973442, 1.313643, 31.763134], [3.973442, 1.313643, 39.466288], [4.050775, 1.258924, 0.293127], [1.447892, 4.371796, 23.473726], [1.447892, 4.371796, 31.17688], [1.447892, 4.371796, 38.880034], [4.235892, 4.101644, 24.05998], [4.235892, 4.101644, 31.763134], [4.235892, 4.101644, 39.466288], [4.313225, 4.046924, 0.293127], [0.323464, 0.116386, 25.692641], [0.323464, 0.116386, 33.395795], [0.323464, 0.116386, 41.098949], [2.30987, 2.904386, 25.692641], [2.30987, 2.904386, 33.395795], [2.30987, 2.904386, 41.098949], [1.185442, 1.583796, 27.911556], [1.185442, 1.583795, 35.61471], [1.185442, 1.583796, 43.317864], [3.973442, 1.313643, 27.325303], [3.973442, 1.313643, 35.028457], [3.973442, 1.313643, 42.731611], [1.447892, 4.371796, 27.911556], [1.447892, 4.371796, 35.61471], [1.447892, 4.371796, 43.317864], [4.235892, 4.101644, 27.325303], [4.235892, 4.101644, 35.028457], [4.235892, 4.101644, 42.731611], [5.09787, 5.569053, 21.841064], [5.09787, 5.569052, 29.544218], [5.09787, 5.569053, 37.247372], [5.09787, 5.569052, 44.950526], [3.111464, 2.781052, 29.544218], [3.111464, 2.781052, 37.247372], [3.111464, 2.781052, 44.950526], [5.498667, 0.054719, 23.766853], [5.498667, 0.054719, 31.470007], [5.498667, 0.054719, 39.173161], [2.710667, 2.842719, 23.766853], [2.710667, 2.84272, 31.470007], [2.710667, 2.84272, 39.173161], [2.788, 2.788, 0.0], [5.498667, 0.054719, 27.61843], [5.498667, 0.054719, 35.321584], [5.498667, 0.054719, 43.024738], [2.710667, 2.84272, 27.61843], [2.710667, 2.84272, 35.321584], [2.710667, 2.842719, 43.024738], [2.740468, 5.501056, 25.692641], [2.740468, 5.501056, 33.395795], [2.740468, 5.501056, 41.098949], [5.468866, 2.713056, 25.692641], [5.468866, 2.713056, 33.395795], [5.468866, 2.713056, 41.098949], [2.680866, 0.184382, 21.841064], [2.680866, 0.184382, 29.544218], [2.680866, 0.184382, 37.247372], [2.680866, 0.184382, 44.950526], [-0.047532, 2.972382, 29.544218], [-0.047532, 2.972382, 37.247372], [-0.047532, 2.972382, 44.950526]]}, "structure_after_relaxing_A": {"symbols": ["O", "O", "O", "O", "O", "O", "O", "O", "O", "O", "O", "O", "O", "O", "O", "O", "O", "O", "O", "O", "O", "O", "O", "O", "O", "O", "O", "O", "O", "O", "O", "O", "O", "In", "In", "In", "Ga", "Ga", "Ga", "Ga", "Ga", "Ga", "Ga", "Ga", "La", "La", "La", "Bi", "Bi", "Bi", "La", "La", "Bi", "Bi", "Bi", "O", "O", "O", "O", "O", "O", "O", "O", "O", "O", "O", "O", "O", "O", "O", "O", "O", "O", "O", "O", "O", "O", "O", "O", "O", "O", "O", "O", "O", "O", "O", "O", "O", "O", "O", "O", "O", "O", "O", "Ga", "Ga", "Ga", "Ga", "Ga", "Ga", "Ga", "Ga", "Ga", "Ga", "Ga", "Ga", "Ga", "La", "La", "La", "La", "La", "La", "La", "La", "La", "La", "La", "La", "La"], "cell": [[5.576, 0.0, 0.0], [0.0, 5.576, 0.0], [-0.077333, 0.05472, 46.876314]], "positions": [[1.131075, 1.739394, 46.54442], [1.171307, 1.737737, 7.490897], [1.141893, 1.758334, 15.435563], [3.774815, 1.17731, 8.245858], [3.737284, 1.19166, 16.196887], [1.652968, 4.440663, 46.601147], [1.744943, 4.438486, 7.638553], [1.717265, 4.459562, 15.58831], [4.348451, 3.878059, 8.393513], [4.319673, 3.895492, 16.355504], [0.433926, 0.141935, 2.15002], [0.407028, 0.164622, 10.038695], [0.369576, 0.188911, 17.995452], [2.247432, 2.886697, 2.070465], [2.219066, 2.896556, 9.971957], [2.189202, 2.920411, 17.931052], [1.137366, 1.64731, 4.368501], [1.116939, 1.659817, 12.290558], [1.095574, 1.666915, 20.230841], [3.926861, 1.198285, 3.667902], [3.905208, 1.215406, 11.587565], [3.870093, 1.222141, 19.570705], [1.605748, 4.400451, 4.328376], [1.586428, 4.420288, 12.23905], [1.514733, 4.42115, 20.214003], [4.390676, 3.963099, 3.61991], [4.374698, 3.975876, 11.536057], [4.327703, 4.006491, 19.526169], [5.105202, 5.461166, 5.863141], [5.084609, 5.471072, 13.78792], [3.297182, 2.720709, 5.929482], [3.272571, 2.739138, 13.854658], [3.175093, 2.774659, 21.797635], [-0.003461, -0.008409, 0.073758], [5.547879, 0.019898, 7.942205], [5.517136, 0.040269, 15.893833], [2.759879, 2.807898, 7.942205], [2.733106, 2.827607, 15.889545], [5.552303, 0.003742, 4.003975], [5.533818, 0.029847, 11.913308], [5.503003, 0.071931, 19.888508], [2.774373, 2.803628, 4.000177], [2.745818, 2.817847, 11.913308], [2.701096, 2.819186, 19.873347], [2.812391, 5.357809, 2.038087], [2.792928, 5.378577, 9.952257], [2.763365, 5.398452, 17.907892], [5.514273, 2.580531, 2.11451], [5.481307, 2.613978, 10.014398], [5.461868, 2.639747, 18.000157], [2.726806, 0.240096, 5.943461], [2.698709, 0.257117, 13.874358], [0.041826, 2.999807, 5.89067], [0.01033, 3.021716, 13.812217], [0.002407, 3.104875, 21.801826], [1.146816, 1.622749, 23.417381], [1.185442, 1.583796, 31.17688], [1.195255, 1.577851, 38.865753], [3.933538, 1.288913, 24.043949], [3.973442, 1.313643, 31.763134], [3.985148, 1.327541, 39.449819], [3.812633, 1.152275, 0.349675], [1.452144, 4.387512, 23.437708], [1.447892, 4.371796, 31.17688], [1.439173, 4.366169, 38.870744], [4.233618, 4.110286, 24.055839], [4.235892, 4.101644, 31.763134], [4.22707, 4.116854, 39.450355], [4.380402, 3.833151, 0.46147], [0.326264, 0.134593, 25.662839], [0.323464, 0.116386, 33.395795], [0.331646, 0.125066, 41.074289], [2.309078, 2.906197, 25.665199], [2.30987, 2.904386, 33.395795], [2.305751, 2.902628, 41.078693], [1.188143, 1.585204, 27.899996], [1.185442, 1.583795, 35.61471], [1.191539, 1.590806, 43.296682], [3.974367, 1.311853, 27.312817], [3.973442, 1.313643, 35.028457], [3.985237, 1.334603, 42.692162], [1.455296, 4.377863, 27.894104], [1.447892, 4.371796, 35.61471], [1.450572, 4.376393, 43.286818], [4.245687, 4.097543, 27.307264], [4.235892, 4.101644, 35.028457], [4.228631, 4.115673, 42.666593], [5.085269, 5.483225, 21.794866], [5.10047, 5.568091, 29.535894], [5.09787, 5.569053, 37.247372], [5.067005, 5.528715, 44.869744], [3.111738, 2.783562, 29.535717], [3.111464, 2.781052, 37.247372], [3.153699, 2.779513, 44.936227], [5.4823, 0.07611, 23.735691], [5.498667, 0.054719, 31.470007], [5.499716, 0.059381, 39.158982], [2.725268, 2.852285, 23.726786], [2.710667, 2.84272, 31.470007], [2.711597, 2.84631, 39.164064], [2.769946, 2.772355, 0.054769], [5.500939, 0.057686, 27.603093], [5.498667, 0.054719, 35.321584], [5.494826, 0.059661, 42.975272], [2.713399, 2.839788, 27.601788], [2.710667, 2.84272, 35.321584], [2.723515, 2.86131, 43.003664], [2.741722, 5.491194, 25.694376], [2.740468, 5.501056, 33.395795], [2.743702, 5.511725, 41.073781], [5.469674, 2.712626, 25.651551], [5.468866, 2.713056, 33.395795], [5.474038, 2.723882, 41.069371], [2.677523, 0.234334, 21.833784], [2.681151, 0.18547, 29.542277], [2.680866, 0.184382, 37.247372], [2.673308, 0.239658, 44.904682], [-0.045313, 2.973659, 29.532973], [-0.047532, 2.972382, 37.247372], [-0.039513, 2.997021, 44.898382]]}}, "run_times": ["r²SCAN relaxation of a strained layer in the DFT code, 4 runs (20 atoms): 56 to 106 s each on 16 vCPUs (AMD EPYC, Intel Xeon).", "r²SCAN bands and permittivity of a strained layer in the DFT code, 2 runs (20 atoms): 141 to 178 s each on 16 vCPUs (AMD EPYC, Intel Xeon).", "r²SCAN, HSE06, dielectric-dependent hybrid and spin–orbit levels of a strained layer in the DFT code, 2 runs (20 atoms): 184 to 187 s each on 16 vCPUs (AMD EPYC, Intel Xeon).", "r²SCAN relaxation of the superlattice (120 atoms): 237 s on 16 vCPUs (Intel Xeon)."]}